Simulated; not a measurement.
{"formula": "HfCuSiAs", "space_group": "P4/nmm", "property": "surface energy and work function", "of": {"face": "(0 0 1)", "terminations": ["2 Cu, with As at 1.73 Å beneath it as cut", "As, with Hf at 0.99 Å beneath it as cut"]}, "method": {"name": "r²SCAN on a slab", "program": "dft", "known_error": "In our r²SCAN tests, work functions were 0.2 eV too low on average and up to 0.7 (37 faces of 16 crystals), and five elements' mean surface energies within 21% of measurement; compounds' are untested."}, "notes": ["The surface stress is rough: in our test on one face of a metal, it went from 0.8 to 1.9 N/m with the mesh and the thickness.", "The cut breaks 30.5 Cu–As (2.50 Å) and 30.5 Hf–Cu (3.27 Å) bonds per nm², for the two new faces together.", "The slab's two sides differ, so its energy and stress are their means, and any pair of numbers is in the order of the terminations.", "The slab is bare and stoichiometric. A learned potential (PET-OMat) chose its cut and starting positions, from which r²SCAN relaxed it, with its middle held. A reconstruction may have been missed, and no other thickness was tried.", "The values leave out spin–orbit coupling."], "structure": {"origin_choice": 2, "cell": {"a": 3.622, "c": 9.675}, "sites": [["Hf", "2c", 0.25, 0.25, 0.2813], ["Cu", "2a", 0.75, 0.25, 0], ["Si", "2b", 0.75, 0.25, 0.5], ["As", "2c", 0.25, 0.25, 0.8211]], "relaxed_in": "r²SCAN", "starting_structure": "a calculated one from the Materials Project", "slab": {"atoms": 16, "thickness_A": 19.3, "surface_cell": {"a": 3.62, "b": 3.62, "gamma": 90.0}}}, "values": {"mean_surface_energy_J_per_m2": 1.45, "work_function_eV": [4.96, 5.21], "mean_tensile_surface_stress_averaged_over_directions_N_per_m": 1.8, "outer_atoms_move_out_from_slab_middle_A": [{"Cu": -0.14}, {"As": -0.05}]}, "ground_state": {"method": "r²SCAN", "program": "dft", "energy_above_hull_meV_per_atom": 12, "magnetic_order": "none"}, "run_times": {"this_property": ["The learned potential PET-OMat, first guess at the structure, which DFT may not use (8 atoms): 7 s on 4 vCPUs (Intel Xeon).", "The learned potential PET-OMat, screening and relaxations of candidate slabs, 3 runs (at most 112 atoms): from 26 s (1 face) to 2.3 min (12 faces) on 16 vCPUs, summing to 3.5 min.", "r²SCAN relaxation in a fixed cell (16 atoms, 100 k-points, cell with vacuum, 5 steps): 2.4 min on 4 vCPUs (AMD EPYC 7R43).", "r²SCAN single point, 2 runs: 16 s (8 atoms, 1,575 k-points) and 29 s (16 atoms, 225 k-points, cell with vacuum) on 4 vCPUs (AMD EPYC).", "r²SCAN relaxation in a fixed cell, 2 runs (40 k-points, cell with vacuum): 47 s (24 atoms, 6 steps) and 81 s (32 atoms, 5 steps) on 16 vCPUs (Intel Xeon).", "r²SCAN single point, 2 runs (90 k-points, cell with vacuum): 49 s (24 atoms) and 66 s (32 atoms) on 16 vCPUs (Intel Xeon).", "r²SCAN single point, 2 runs (8 atoms): 55 s (1,620 k-points) and 84 s (1,800 k-points) on 4 vCPUs (Intel Xeon).", "Together these used 2.4 vCPU-hours.", "These runs were for 3 cuts of its faces together."]}}